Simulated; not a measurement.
{"formula": "Sr10As4O3", "space_group": "I4/mmm", "property": "electric field gradients and quadrupole couplings", "method": {"name": "r²SCAN+rVV10", "program": "dft", "known_error": "In our tests on 74 crystals, 83 quadrupole couplings of various elements lay typically 10% from the measured ones, and within 25% four times in five, though small ones can be far off."}, "notes": ["The gradients are for atoms at rest. Vzz is the tensor's principal value of largest size. A coupling is the size of eQVzz/h, for the isotope's tabulated quadrupole moment Q (Stone, IAEA, INDC(NDS)-0833, 2021). A site's number counts its element's sites in the structure's order."], "values": {"sites": {"Sr1": {"Vzz_1e21_V_per_m2": -11.3, "asymmetry": 0.06, "isotope": "87Sr", "quadrupole_coupling_size_MHz": 83.4, "highest_NQR_line_MHz": 13.9}, "Sr2": {"Vzz_1e21_V_per_m2": -10.7, "asymmetry": 0.0, "isotope": "87Sr", "quadrupole_coupling_size_MHz": 79.2, "highest_NQR_line_MHz": 13.2}, "Sr3": {"Vzz_1e21_V_per_m2": -6.09, "asymmetry": 0.0, "isotope": "87Sr", "quadrupole_coupling_size_MHz": 44.9, "highest_NQR_line_MHz": 7.48}, "Sr4": {"Vzz_1e21_V_per_m2": -10.9, "asymmetry": 0.12, "isotope": "87Sr", "quadrupole_coupling_size_MHz": 80.4, "highest_NQR_line_MHz": 13.4}, "As1": {"Vzz_1e21_V_per_m2": -5.56, "asymmetry": 0.0, "Vzz_axis": "along c (towards a neighbouring Sr)", "isotope": "75As", "quadrupole_coupling_size_MHz": 41.8, "highest_NQR_line_MHz": 20.9}, "As2": {"Vzz_1e21_V_per_m2": -1.48, "asymmetry": 0.0, "Vzz_axis": "along c", "isotope": "75As", "quadrupole_coupling_size_MHz": 11.2, "highest_NQR_line_MHz": 5.58}, "O1": {"Vzz_1e21_V_per_m2": 0.3, "asymmetry": 0.0, "isotope": "17O", "quadrupole_coupling_size_MHz": 0.184, "highest_NQR_line_MHz": 0.055}, "O2": {"Vzz_1e21_V_per_m2": 1.73, "asymmetry": 0.0, "isotope": "17O", "quadrupole_coupling_size_MHz": 1.07, "highest_NQR_line_MHz": 0.321}}}, "structure": {"cell": {"a": 4.946, "c": 35.704}, "sites": [["Sr", "4c", 0, 0.5, 0], ["Sr", "4e", 0, 0, 0.0697], ["Sr", "4e", 0, 0, 0.2165], ["Sr", "8g", 0, 0.5, 0.1397], ["As", "4e", 0, 0, 0.3029], ["As", "4e", 0, 0, 0.4322], ["O", "2a", 0, 0, 0], ["O", "4e", 0, 0, 0.1397]], "relaxed_in": "r²SCAN+rVV10", "starting_structure": "a guess, made by putting other elements into a known structure and scaling its cell"}, "ground_state": {"method": "r²SCAN+rVV10", "program": "dft", "energy_above_hull_meV_per_atom": 131, "magnetic_order": "none"}, "notes_on_the_results": {"notes": ["By Löwdin's projections, As1's p orbital along the axis of Vzz holds 1.38 electrons, and the two across it 1.33 each on average; As2's p orbital along the axis of Vzz holds 1.31 electrons, and the two across it 1.29 each on average. These counts move charge from anions to cations, so they compare only between sites with like neighbours, and to about 0.03 electron. In our tests an imbalance of under 0.2 electron followed the gradient poorly.", "At Sr1, Sr2, Sr3, Sr4, O1 and O2, a coarser mesh of k-points may change the gradient by up to a quarter, or by 0.04 × 10²¹ V/m² where it is small."]}, "run_times": {"this_property": ["r²SCAN+rVV10 single point with electric field gradients, 2 runs (17 atoms): 13 s (200 k-points) and 21 s (484 k-points) on 16 vCPUs (AMD EPYC).", "r²SCAN+rVV10 single point (17 atoms, 200 k-points): 19 s on 16 vCPUs (AMD EPYC).", "Together these used 14 vCPU-minutes."]}}